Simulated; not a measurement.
{"formula": "Rh5Pt", "space_group": "Cmmm", "property": "relaxed structure and formation energy", "method": {"name": "r²SCAN", "program": "dft", "known_error": "On alloys and other crystals with few anions or none in our tests, it missed measured formation enthalpies by 0.05 eV per atom and volumes by 1.5% on average. Its competing phases and elements may have used any of our builds. Put on one zero, their energies agreed within 0.13 meV per atom in nine of ten, but about one magnetic run in fifty ended in another state."}, "notes": ["A learned potential took the relaxation's first steps, and DFT finished it. No distortion of lower symmetry was looked for, except any that an order of spins or orbitals brings, so the crystal may be unstable against one.", "The values with spin–orbit coupling rest on a further run, with no atom moved. All the others leave it out.", "The hull is built from a list of measured and predicted phases of these elements, in the same method. Most of those were relaxed by a learned potential and then loosely by DFT, which in a few left the potential's cell as it was.", "In our tests the cohesive energies of 22 transition metals missed by 0.4 eV per atom on average, and a compound carries its elements' errors in proportion.", "The states at the Fermi level are averaged over about 0.1 eV.", "A label such as Rh1 counts that element's sites, in the structure's order.", "The formation energy is relative to fcc Rh and fcc Pt.", "Our list of phases has no other structure of this formula, so none was compared."], "values": {"formation_energy_eV_per_atom": -0.017, "energy_above_hull_meV_per_atom": 0, "cohesive_energy_eV_per_atom": 5.5, "band_gap_eV": 0.0, "states_at_fermi_level_per_eV_per_atom": 1.35, "unenhanced_sommerfeld_coefficient_mJ_per_K2_per_mol_of_atoms": 3.18, "density_g_per_cm3": 14.05, "volume_Å3_per_atom": 13.98, "magnetic_order": "none", "formation_energy_with_spin_orbit_eV_per_atom": -0.019, "band_gap_with_spin_orbit_eV": 0.0, "states_at_fermi_level_with_spin_orbit_per_eV_per_atom": 1.36, "dimensions_of_bonding": 3, "is_polar": false, "nearest_neighbours_Å": {"Rh–Rh": 2.66, "Rh–Pt": 2.7}, "neighbours": {"Rh1": "4 Pt at 2.70 Å and 8 Rh (4 at 2.72 and 4 at 2.73 Å) [cuboctahedron]", "Rh2": "10 Rh at 2.67 to 2.72 Å and 2 Pt at 2.72 Å [cuboctahedron]", "Rh3": "10 Rh at 2.66 to 2.73 Å and 2 Pt at 2.73 Å [cuboctahedron]", "Pt": "12 Rh (4 at 2.70, 4 at 2.72 and 4 at 2.73 Å) [cuboctahedron]"}, "shortest_distances_of_other_pairs_Å": {"Pt–Pt": 3.82}, "lowest_mixture_of_other_formulas": [{"formula": "Rh6Pt", "space_group": "C2/m", "share_of_atoms": 0.778, "formation_energy_eV_per_atom": -0.014, "structure_is_by_analogy": true}, {"formula": "Rh3Pt", "space_group": "I4/mmm", "share_of_atoms": 0.222, "formation_energy_eV_per_atom": -0.023, "structure_is_from": "the Materials Project"}], "energy_above_that_mixture_meV_per_atom": 0}, "structure": {"cell": {"a": 3.821, "b": 11.479, "c": 3.823}, "sites": [["Rh", "2a", 0, 0, 0], ["Rh", "4i", 0, 0.3318, 0], ["Rh", "4j", 0, 0.1696, 0.5], ["Pt", "2c", 0.5, 0, 0.5]], "relaxed_in": "r²SCAN", "before_relaxation": {"source": "a calculated one from the Alexandria database", "space_group": "Cmmm", "cell": {"a": 3.856, "b": 11.6, "c": 3.865}, "sites": [["Rh", "2a", 0, 0, 0], ["Rh", "4i", 0, 0.3318, 0], ["Rh", "4j", 0, 0.1692, 0.5], ["Pt", "2c", 0.5, 0, 0.5]]}}, "notes_on_the_results": {"notes": ["The relaxed crystal is itself among the listed phases, one from Alexandria.", "No lower state came from starting with parallel or opposed spins."]}, "run_times": {"relaxation_and_ground_state": ["The learned potential PET-MAD, first guess at the structure, which DFT may not use (6 atoms): 8 s on 4 vCPUs (Intel Xeon).", "r²SCAN single point, 20 runs: from 7 s (6 atoms, 400 k-points, light settings) to 29 s (12 atoms, 200 k-points, spin-polarised, light settings) on 4 vCPUs (Intel Xeon), summing to 5.2 min.", "r²SCAN relaxation (6 atoms, 480 k-points, 5 steps): 21 s on 4 vCPUs (Intel Xeon).", "r²SCAN relaxation (6 atoms, 972 k-points, 4 steps): 10 s on 16 vCPUs (Intel Xeon).", "r²SCAN single point with band energies (6 atoms, 540 k-points, bands at 375 k-points): 17 s on 4 vCPUs (Intel Xeon).", "r²SCAN single point with density of states (6 atoms, 288 k-points, 2,304-point k-mesh for the density of states): 12 s on 4 vCPUs (Intel Xeon).", "r²SCAN+SOC single point with density of states (6 atoms, 288 k-points, 2,304-point k-mesh for the density of states): 20 s on 16 vCPUs (Intel Xeon).", "Together these used 33 vCPU-minutes."]}}